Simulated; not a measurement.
{"formula": "MgPd2Si", "space_group": "Cmcm", "property": "optical response and colour of a metal", "method": {"name": "r²SCAN", "program": "dft", "known_error": "In our tests on 21 metals, its reflectance near 633 nm missed the measured one by 4 percentage points in the median, but by 19 to 28 in copper, TiN and AuAl₂, and in an earlier test by 38 in VN."}, "notes": ["The spectrum is that of independent particles, without local fields or spin–orbit coupling. The free electrons' damping isn't calculated, but taken as 0.1 eV. The transitions between bands are smeared by 0.1 eV, and their lifetimes, which would smooth peaks and dips, are left out.", "A reflectance is a flat surface's at normal incidence, and the colour is that of its mirror reflection in daylight. They and ε are means over polarisations. The film is free-standing and has that mean ε, and the sunlight is AM1.5G. The sphere is far smaller than the wavelength, and a value for a range is a mean over photon energy.", "The lowest plasmon is taken as the first energy at which ε₁ rises through zero with an ε₂ under 2, or under 5 if that zero is sharp. The strongest peak of energy loss can lie far higher. Over 8 eV ε₁ often grazes zero, so the plasmon can be many eV wide, and another zero could have counted. Its energy hasn't been tested against measurement."], "structure": {"cell": {"a": 3.239, "b": 10.568, "c": 7.139}, "sites": [["Mg", "4c", 0, 0.0286, 0.25], ["Pd", "8f", 0, 0.3609, 0.0435], ["Si", "4c", 0, 0.7575, 0.25]], "relaxed_in": "r²SCAN", "starting_structure": "a calculated one from the Open Quantum Materials Database"}, "values": {"unscreened_plasma_energy_of_free_electrons_eV": 4.95, "least_unscreened_plasma_energy_over_polarisations_eV": 4.35, "polarisation_of_plasmon_and_onset": "along a", "lowest_plasmon_eV": 17.13, "interband_onset_eV": null, "reflectance_percent": {"450 nm": 52, "550 nm": 57, "633 nm": 61, "650 nm": 61}, "permittivity_at_633_nm": {"ε1": -5.5, "ε2": 20}, "interband_ε2": {"0.5 eV": 42, "0.75 eV": 33, "1 eV": 23, "1.25 eV": 22, "1.5 eV": 24, "2 eV": 18, "3 eV": 9.0, "5 eV": 6.6}, "plasmonic_quality_−ε1/ε2_at_633_nm": 0.28, "colour_CIELAB": {"L*": 80, "a*": 1, "b*": 5, "C*": 5}, "sunlight_absorbed_by_an_opaque_piece_percent": 40, "daylight_through_a_10_nm_film_percent": 27, "width_of_hyperbolic_range_eV": 0.0, "absorption_of_a_small_sphere_in_water_um2_per_um3": {"400 to 700 nm": 21, "700 to 1350 nm": 5.6}, "mean_interband_ε2_from_800_to_2500_nm": 28}, "ground_state": {"method": "r²SCAN", "program": "dft", "energy_above_hull_meV_per_atom": 0, "magnetic_order": "none"}, "notes_on_the_results": {"notes": ["The free electrons' plasma energy is 4.95 eV (5.7 along a, 4.3 along b and 4.7 along c). The plasmon is given for light polarised along a, where the crystal conducts best. That polarisation's ε₁ first rises through zero at 5.04 eV, but with an ε₂ of 4.8 that is too damped to count as a plasmon. With such a loss a zero counts only if its width is under a fifth of its energy, and this one's width is 4.62 eV. The lowest zero that is sharp, or has little loss, is the plasmon at 17.13 eV.", "For light polarised along a, the ε₂ of the transitions between bands is already over 1 at 0.3 eV, the lowest energy that is looked at, so no onset is given. A clear window, in which it stays under 1 just above the plasmon, is looked for only where the plasmon lies under 5 eV.", "At 633 nm, by axis, ε is −11 + 18i along a, −6.1 + 13i along b and 0.69 + 28i along c. Depending on the polarisation, it reflects 66% along a, 58% along b and 58% along c, a contrast of 8 points.", "The absorption of a small sphere of it in water has no strong, clear peak between 0.5 and 5 eV, but rises to 64 μm² per μm³ by 5 eV. The sphere's plasmon needs ε₁ near −3.5 and a small ε₂.", "From 2.91 eV to 6.44 eV, ε₁ is negative for one polarisation and positive for another, and that is the widest of several such stretches. But to count as hyperbolic it has to be larger in size than ε₂ in both, and no such range is 0.05 eV wide. Within that stretch it comes nearest at 3.25 eV, where ε is −3.5 + 7.2i along a, 2.6 + 5.2i along b and −5.0 + 11i along c."]}, "run_times": {"this_property": ["r²SCAN single point with independent-particle optics (8 atoms, 540 k-points, 58 empty bands, k·p interpolation between the k-points): 52 min on 4 vCPUs (AMD EPYC)."]}}